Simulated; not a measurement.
{"formula": "Sc4NCl5", "space_group": "C2/m", "property": "band gap", "method": {"name": "HSE06, without phonons or spin–orbit coupling", "program": "dft", "known_error": "In our tests HSE06 closed several narrow gaps, of up to 0.3 eV, and an optical one of 0.75 eV. A zero can also be false where the real crystal has a lower symmetry."}, "notes": ["The calculation keeps the crystal's symmetry, so it could miss a gap that needs orbitals or charges to order, or atoms to pair."], "caution": "The crystal's structure or ground state is in some doubt; see the notes after the results.", "structure": {"cell": {"a": 15.893, "b": 3.446, "c": 7.219, "beta": 103.37}, "sites": [["Sc", "4i", 0.1385, 0, 0.074], ["Sc", "4i", 0.4994, 0, 0.202], ["N", "2a", 0, 0, 0], ["Cl", "2c", 0, 0, 0.5], ["Cl", "4i", 0.3309, 0, 0.1674], ["Cl", "4i", 0.3366, 0, 0.6614]], "relaxed_in": "r²SCAN", "starting_structure": "a calculated one from the Open Quantum Materials Database"}, "values": {"band_gap_eV": 0.0}, "ground_state": {"method": "r²SCAN", "program": "dft", "energy_above_hull_meV_per_atom": 25, "band_gap_eV": 0.0, "magnetic_order": "none"}, "notes_on_the_results": {"notes": ["The valence and conduction bands overlap, by at least 0.14 eV.", "The remaining notes are on the crystal's structure and ground state.", "The ground state's bands, in r²SCAN, touch or overlap only slightly, and that functional can close a real gap."]}, "run_times": {"this_property": ["HSE06 single point with band energies (10 atoms, 96 k-points, bands at 10 k-points): 45 s on 16 vCPUs (Intel Xeon)."]}}